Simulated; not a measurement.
{"formula": "FeZn2Ga", "space_group": "I4/mmm", "property": "optical response and colour of a metal", "method": {"name": "r²SCAN", "program": "dft", "known_error": "In our tests on 21 metals, its reflectance near 633 nm missed the measured one by 4 percentage points in the median, but by 19 to 28 in copper, TiN and AuAl₂, and in an earlier test by 38 in VN."}, "notes": ["The spectrum is that of independent particles, without local fields or spin–orbit coupling. The free electrons' damping isn't calculated, but taken as 0.1 eV. The transitions between bands are smeared by 0.1 eV, and their lifetimes, which would smooth peaks and dips, are left out.", "A reflectance is a flat surface's at normal incidence, and the colour is that of its mirror reflection in daylight. They and ε are means over polarisations. The film is free-standing and has that mean ε, and the sunlight is AM1.5G. The sphere is far smaller than the wavelength, and a value for a range is a mean over photon energy. The dip is the lowest clear local minimum from 390 to 750 nm, and its place is only rough.", "These are the figures of the magnetic order that is given, and can change much with that order. The plasma energy and colour can be far off if the moments are false.", "The lowest plasmon is taken as the first energy at which ε₁ rises through zero with an ε₂ under 2, or under 5 if that zero is sharp. The strongest peak of energy loss can lie far higher. Over 8 eV ε₁ often grazes zero, so the plasmon can be many eV wide, and another zero could have counted. Its energy hasn't been tested against measurement.", "The remaining notes are on the crystal's structure and ground state.", "r²SCAN puts the magnetic metals Cr, Fe and Co too low in energy beside many of their compounds, so one that has been made can seem unstable, most of all where that element is among its competing phases.", "r²SCAN can give a metal moments that are too large, or that the real one lacks, and can choose the wrong order."], "caution": "The crystal's structure or ground state is in some doubt; see the notes after the results.", "values": {"unscreened_plasma_energy_of_free_electrons_eV": 3.13, "least_unscreened_plasma_energy_over_polarisations_eV": 2.86, "polarisation_of_plasmon_and_onset": "across c", "lowest_plasmon_eV": 15.02, "interband_onset_eV": null, "reflectance_percent": {"450 nm": 64, "550 nm": 59, "633 nm": 55, "650 nm": 55}, "permittivity_at_633_nm": {"ε1": 14, "ε2": 29}, "dip_in_reflectance": {"wavelength_nm": 700, "reflectance_percent": 54}, "interband_ε2": {"0.5 eV": 28, "0.75 eV": 29, "1 eV": 40, "1.25 eV": 42, "1.5 eV": 31, "2 eV": 30, "3 eV": 22, "5 eV": 11}, "colour_CIELAB": {"L*": 81, "a*": -2, "b*": -4, "C*": 4}, "sunlight_absorbed_by_an_opaque_piece_percent": 41, "daylight_through_a_10_nm_film_percent": 12, "width_of_hyperbolic_range_eV": 0.0, "absorption_of_a_small_sphere_in_water_um2_per_um3": {"400 to 700 nm": 8.2, "700 to 1350 nm": 3.3}, "mean_interband_ε2_from_800_to_2500_nm": 35}, "structure": {"cell": {"a": 3.612, "c": 8.13}, "sites": [["Fe", "2a", 0, 0, 0], ["Zn", "4d", 0, 0.5, 0.25], ["Ga", "2b", 0, 0, 0.5]], "relaxed_in": "r²SCAN", "starting_structure": "a calculated one from the Alexandria database"}, "ground_state": {"method": "r²SCAN", "program": "dft", "energy_above_hull_meV_per_atom": 64, "magnetic_order": "antiferromagnetic"}, "notes_on_the_results": {"notes": ["The free electrons' plasma energy is 3.13 eV (3.3 across c and 2.9 along c). The plasmon is given for light polarised across c, where the crystal conducts best. That polarisation's ε₁ first rises through zero at 0.50 eV, but with an ε₂ of 40 that is too damped to count as a plasmon. The lowest zero that is sharp, or has little loss, is the plasmon at 15.02 eV.", "Up to 8 eV, the mean ε₂ of the transitions between bands has local peaks of 44 at 1.2 eV and 37 at 2.4 eV. For light polarised across c, the ε₂ of the transitions between bands is already over 1 at 0.3 eV, the lowest energy that is looked at, so no onset is given. A clear window, in which it stays under 1 just above the plasmon, is looked for only where the plasmon lies under 5 eV.", "At 633 nm, depending on the polarisation, it reflects 56% across c and 54% along c, a contrast of 2 points.", "The absorption of a small sphere of it in water has no strong, clear peak between 0.5 and 5 eV, but rises to 43 μm² per μm³ by 5 eV. The sphere's plasmon needs ε₁ near −3.5 and a small ε₂.", "From 2.45 eV to 2.95 eV, ε₁ is negative for one polarisation and positive for another, and that is the widest of several such stretches. But to count as hyperbolic it has to be larger in size than ε₂ in both, and no such range is 0.05 eV wide. Within that stretch it comes nearest at 2.52 eV, where ε is −3.5 + 37i across c and 3.3 + 35i along c.", "The remaining notes are on the crystal's structure and ground state.", "The crystal's relaxation moved far from the starting structure.", "The crystal's relaxation began in space group Immm with 4 atoms in the primitive cell, and ended within 0.03 Å of the higher symmetry of space group I4/mmm."]}, "run_times": {"this_property": ["r²SCAN single point with independent-particle optics (8 atoms, 800 k-points, 400-point k-mesh for the optics, 98 bands, k·p interpolation between the k-points, spin-polarised): 1.8 min on 4 vCPUs (Intel Xeon)."]}}